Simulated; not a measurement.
{"formula": "Ca2LaPaO6", "space_group": "R3", "property": "relaxed structure and formation energy", "method": {"name": "r²SCAN", "program": "dft", "known_error": "On compounds of Pa to Cm in our tests, with or without rVV10, it missed over 50 measured formation enthalpies by 0.07 to 0.08 eV per atom and 147 volumes by 2.2% on average. Its competing phases and elements may have used any of our builds. Put on one zero, their energies agreed within 0.13 meV per atom in nine of ten, but about one magnetic run in fifty ended in another state."}, "notes": ["A learned potential took the relaxation's first steps, and DFT finished it. No distortion of lower symmetry was looked for, except any that an order of spins or orbitals brings, so the crystal may be unstable against one.", "The values with spin–orbit coupling rest on a further run, with no atom moved. All the others leave it out. With Pa to Cm we haven't tested the coupling's effect on the formation energy against measurement, and it can differ much between functionals and between programs.", "The hull is built from a list of measured and predicted phases of these elements, in the same method. Most of those were relaxed by a learned potential and then loosely by DFT, which in a few left the potential's cell as it was.", "In our tests the cohesive energies of Th to Cm missed by up to 1 eV per atom.", "A label such as Ca1 counts that element's sites, in the structure's order.", "Our list of phases has no other structure of this formula, so none was compared.", "Few compounds of Pa have been made, so a missing competing phase is likelier than usual.", "Protactinium has no stable isotope, so this crystal is radioactive.", "Where empty 5f levels set the gap, that in r²SCAN can be far narrower than a hybrid functional's, and we haven't tested it against measurement.", "With spin–orbit coupling a gap in r²SCAN is usually too narrow, so it needn't be nearer the real one than the gap without."], "values": {"formation_energy_eV_per_atom": -3.603, "energy_above_hull_meV_per_atom": 77, "cohesive_energy_eV_per_atom": 6.75, "band_gap_eV": 3.86, "gap_is_direct": false, "least_direct_gap_eV": 3.88, "density_g_per_cm3": 5.78, "volume_Å3_per_atom": 15.69, "magnetic_order": "none", "formation_energy_with_spin_orbit_eV_per_atom": -3.615, "band_gap_with_spin_orbit_eV": 3.61, "least_direct_gap_with_spin_orbit_eV": 3.62, "dimensions_of_bonding": 3, "is_polar": true, "nearest_neighbours_Å": {"Pa–O": 2.19, "Ca–O": 2.31, "La–O": 2.37}, "neighbours": {"Ca1": "6 O (3 at 2.31 and 3 at 2.45 Å) [CaO₆ octahedron, angles 77 to 108°]", "Ca2": "6 O (3 at 2.34 and 3 at 2.47 Å) [CaO₆ octahedron, angles 71 to 108°]", "La": "6 O (3 at 2.37 and 3 at 2.52 Å) [LaO₆ octahedron, angles 78 to 105°]", "Pa": "6 O (3 at 2.19 and 3 at 2.20 Å) [PaO₆ octahedron, angles 81 to 101°]", "O1": "1 Pa at 2.19 Å, 2 Ca at 2.34 and 2.45 Å and 1 La at 2.52 Å", "O2": "1 Pa at 2.20 Å, 2 Ca at 2.31 and 2.47 Å and 1 La at 2.37 Å"}, "shortest_distances_of_other_pairs_Å": {"Ca–Pa": 3.3, "Ca–La": 3.36}, "lowest_mixture_of_other_formulas": [{"formula": "LaPaO4", "space_group": "R-3m", "share_of_atoms": 0.6, "formation_energy_eV_per_atom": -3.987, "structure_is_by_analogy": true}, {"formula": "CaO", "space_group": "Fm-3m", "share_of_atoms": 0.4, "formation_energy_eV_per_atom": -3.219, "structure_is_from": "the Materials Project"}], "energy_above_that_mixture_meV_per_atom": 77}, "structure": {"cell": {"a": 5.95, "c": 15.353}, "sites": [["Ca", "3a", 0, 0, 0], ["Ca", "3a", 0, 0, 0.4934], ["La", "3a", 0, 0, 0.219], ["Pa", "3a", 0, 0, 0.7085], ["O", "9b", 0.0408, 0.3472, 0.7726], ["O", "9b", 0.0548, 0.6647, 0.2801]], "relaxed_in": "r²SCAN", "before_relaxation": {"source": "a calculated one from the Alexandria database", "space_group": "R3", "cell": {"a": 5.98, "c": 15.505}, "sites": [["Ca", "3a", 0, 0, 0], ["Ca", "3a", 0, 0, 0.4935], ["La", "3a", 0, 0, 0.2183], ["Pa", "3a", 0, 0, 0.7085], ["O", "9b", 0.0422, 0.3457, 0.7737], ["O", "9b", 0.0558, 0.6692, 0.2812]]}}, "notes_on_the_results": {"notes": ["Through its 6 O, Ca1 shares a face with 1 La, edges with 3 Pa, and corners with 6 Ca (Ca–O–Ca 124 to 130°) and 3 La. Through its 6 O, Ca2 shares a face with 1 Pa, edges with 3 La, and corners with 6 Ca (Ca–O–Ca 124 to 130°) and 3 Pa. Through its 6 O, La shares a face with 1 Ca, edges with 3 Ca, and corners with 3 Ca and 6 Pa. Through its 6 O, Pa shares a face with 1 Ca, edges with 3 Ca, and corners with 3 Ca and 6 La.", "The formation energy is relative to fcc Ca, double hcp La, tetragonal Pa and O₂ molecules.", "No moments survive from a start with parallel spins.", "The band gap is indirect, from a point near k = (0, 0.46, 0.86) to the zone-boundary point k = (0.5, 0, 0.5). The least direct gap lies at a point near k = (0.05, 0.43, 0.76). Here k is in the reciprocal axes of the conventional cell."]}, "run_times": {"relaxation_and_ground_state": ["The learned potential PET-MAD, first guess at the structure, which DFT may not use (10 atoms): 11 s on 4 vCPUs (Intel Xeon).", "r²SCAN single point, 3 runs (10 atoms): from 9 s (50 k-points) to 27 s (320 k-points) on 4 vCPUs (Intel Xeon), summing to 58 s.", "r²SCAN relaxation (10 atoms, 4×4×4 k-mesh, 6 steps): 18 s on 4 vCPUs (Intel Xeon).", "r²SCAN single point with band energies, 2 runs (10 atoms, 4×4×4 k-mesh): 18 s (bands at 46 k-points) and 29 s (bands at 81 k-points) on 4 vCPUs (Intel Xeon).", "r²SCAN+SOC single point with band energies, 2 runs (10 atoms, 50 k-points): 11 s (bands at 12 k-points) and 17 s (with a search for the band edges over many further k-points) on 16 vCPUs (Intel Xeon).", "Together these used 16 vCPU-minutes."]}}